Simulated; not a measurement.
{"formula": "BaGe2", "space_group": "I4_1/amd", "property": "the gap and the moments in HISS, a hybrid with two range separations", "method": {"name": "a middle-range hybrid, starting from the crystal as relaxed in r²SCAN", "program": "dft", "run_in": "HISS", "in_general": "HISS has exact exchange only at middle range (Lucero et al., 2012). Spin–orbit coupling and zero-point motion are left out. Allowing for those, in our tests it usually beat HSE06 in main-group semiconductors above 1.5 eV (tetrahedral ones mostly within 0.3), copper and silver halides, and wide-gap ionic crystals, though there it stays too narrow. Narrower gaps were too wide, and transition-metal oxides' by up to 3 eV. The DFT code gives the levels and the moments, and our own scripts find the band edges among them.", "caveats": ["The authors of HISS fitted its three parameters partly to the band gaps of a small set of solids, and this crystal may have been among them."]}, "notes": ["The DFT code calculated the crystal as relaxed in r²SCAN, with no atom moved, in HISS, which has exact exchange only at middle range, on PBE: at most 36%, where two electrons are 0.8 Å apart, and none where they meet or are far apart."], "structure": {"origin_choice": 2, "cell": {"a": 4.793, "c": 14.722}, "sites": [["Ba", "4a", 0, 0.75, 0.125], ["Ge", "8e", 0, 0.25, 0.292]], "relaxed_in": "r²SCAN", "starting_structure": "a measured one from the Crystallography Open Database"}, "values": {"band_gap_by_HISS_in_eV": 0, "excess_of_the_least_direct_gap_over_the_band_gap_by_HISS_in_eV": null}, "notes_on_the_results": {"notes": ["Band gap (HISS): none.", "Band gap (r²SCAN): none, so it is a metal. The density of states at the Fermi level, averaged over about 0.1 eV, is 0.37 per eV per atom."]}, "run_times": {"this_calculation": ["HISS single point with band energies (6 atoms, 147 k-points, bands at 7 k-points): 82 s on 16 vCPUs (AMD EPYC)."]}}